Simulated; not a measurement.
{"formula": "LaCuO2", "space_group": "R-3m", "property": "the electronic and static permittivities, Born charges and optical vibrations at Γ", "method": {"name": "the dielectric response, starting from the crystal as relaxed in PBE+D3", "program": "our DFT code", "run_in": "PBE+D3", "as_run": ["Our DFT code calculated the response to a field and the vibrations at Γ by perturbation theory in PBE+D3, for the relaxed crystal."], "by_quantity": ["birefringence: PBE+D3, of the electrons alone, at long wavelengths; in size", "refractive index: PBE+D3, of the electrons alone, at long wavelengths"], "in_general": "Perturbation theory gives the electronic permittivity and, except in most magnets, the Born charges. Where it can't take the ground state's functional, another stands in. Harmonic vibrations give the ions' part. Against measurements, r²SCAN's electronic permittivity was typically 5% off (HSE06's 2%), at worst 31% high or 66% low, and the top frequency 3%. Across 120 crystals, r²SCAN's static permittivity was typically 4% off below 20, and 21% above. Our DFT code gives the electrons' response and force constants. A repeat uses VASP. Our own scripts take slopes where runs give only forces or Berry phases, impose symmetry and sum rules, find the modes, and apply Gonze and Lee's formulas."}, "notes": ["Our DFT code calculated the response to a field and the vibrations at Γ by perturbation theory in PBE+D3, for the relaxed crystal."], "values": {"electronic_permittivity": 4.84, "static_permittivity": 12.5, "refractive_index": 2.2, "birefringence": 0.106, "lowest_optical_vibration_at_Γ_in_cm⁻¹": 111, "highest_vibration_at_Γ_without_the_longitudinal_shift_in_cm⁻¹": 636, "highest_vibration_at_Γ_with_the_longitudinal_shift_in_cm⁻¹": 682}, "structure": {"cell": {"a": 3.834, "c": 16.959}, "sites": [["La", "3a", 0, 0, 0], ["Cu", "3b", 0, 0, 0.5], ["O", "6c", 0, 0, 0.3935]], "relaxed_in": "PBE+D3", "starting_structure": "a measured one from the Crystallography Open Database"}, "notes_on_the_results": {"notes": ["Electronic permittivity ε∞, with the ions held: 5.00 in the plane of a and b and 4.53 along c, with a mean of 4.84. Well below the gap and above the vibrations, the mean gives a refractive index of 2.200, and the birefringence is 0.106, with the lower index for a field along c.", "Born charges in e, as means over directions: La +4.18 (principal values +3.34, +4.61 and +4.61), Cu +0.24 (principal values −0.32, −0.32 and +1.36), O −2.21.", "Static permittivity, with the ions free and the cell held: 14.4 in the plane of a and b and 8.81 along c, with a mean of 12.5. Of the 7.70 that the ions add to the mean, 3.93 comes from the vibration at 278 cm⁻¹ (kinetic energy 86% O), 2.34 from that at 111 cm⁻¹ (69% Cu and 31% La) and 1.03 from that at 193 cm⁻¹ (43% Cu, 41% La and 17% O). The polar vibrations' mean frequency, weighted by what each adds and taken over inverse squares, is 169 cm⁻¹.", "Optical vibrations at Γ, without the longitudinal shift, in cm⁻¹: 111* (×2), 193*, 278* (×2), 297 (×2), 603*, 636. Those marked * are infrared-active. The lowest one's kinetic energy is 69% Cu and 31% La, and the highest one's 100% O. With the field that a long polar wave brings, the highest frequency in any direction is 682 cm⁻¹, and that vibration's kinetic energy is 77% O and 22% Cu."]}, "run_times": {"this_calculation": ["Our DFT code, PBE+D3 DFPT Γ-point phonons, permittivity and Born charges with their ground state (4 atoms, 196 k-points, 256-point k-mesh for the field's response in a reduced basis): 55 s on 4 vCPUs (AMD EPYC)."]}}